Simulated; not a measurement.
{"step": "C2H4* → 2 CH2*", "face": "ε-TaN(10-11)", "about": "Part of a network of reactions for the thermal atomic layer deposition of TaN on itself. The slab was cut from the crystal at rev-vdW-DF2's lattice (a = 5.210, c = 2.913 Å), and is 9.2 Å thick, with its lowest 58% of atoms held and N outermost. In rev-vdW-DF2 it had the lowest surface energy of 12 endings with the film's own formula, of 4 low-index faces that aren't polar, each in its smallest cell. In rev-vdW-DF2's tests of this slab with Cl, CO and an adatom, a finer k-mesh than the energies' moved an energy of adsorption by up to 0.02 eV (0.7%), a wider cell (where the site was the same) by 0.006 eV (0.3%), and more held layers by 0.03 eV (1.1%), where the percentages are of those energies' mean size. Vibrations are taken on a rigid slab, so by the reduced mass the stretch of a bond to one of its N, other than H's, can be a quarter or more too low. The film is taken to be this form of the crystal, though it may grow in another, or be amorphous.", "method": "Plane-wave PAW DFT in our DFT code. rev-vdW-DF2 made the structures and vibrations, from starts that learned potentials proposed, and r²SCAN+rVV10, optB88-vdW and RPBE are single points on those structures. optB88-vdW is close kin to rev-vdW-DF2, so their agreement shows little, and RPBE has no dispersion, so it binds large fragments too weakly. A star marks what is adsorbed. Each fragment is alone in its cell on a clean face, where a film that grows is crowded and rough. Energies are electronic, with no zero-point energy unless they say so. The slab is Ta48N48, with its lowest 56 atoms held, in a cell of 1.12 nm² by 25 Å, with a dipole correction. Its k-mesh is 2×2 shifted for structures and 3×3 shifted for energies, which are extrapolated from a Gaussian smearing of 0.2 eV. Each energy had a search for lower electronic states. rev-vdW-DF2's also tested for a magnet, and the other methods have spin only where it found one. Wavenumbers are with the slab held still, so by the reduced mass the stretch of a bond to one of its atoms is too low, by up to about half where that atom is much the lighter. Reactants and products are each at their lowest found, and apart, from runs that aren't among those timed here. Free molecules and solids were relaxed in rev-vdW-DF2 too, in cells and meshes of their own, and each method has one cutoff for them and the slab. Atoms count as bonded within 1.22 times the sum of their covalent radii plus 0.1 Å, and hollows of different stacking aren't told apart.", "search": "The learned potential PET-MAD began 18 scans and 40 guesses with the bonds half made, and refined the lowest, which it also tried at 24 other places. Another learned potential climbed from 32 copies of the lowest tops. DFT tried 2 of the lowest paths, and a lower one may exist. Moves between sites and conformers are taken to be faster than the step. One calculator jumped between all these structures, which is the likely cause of any warning on its trajectory's energy.", "known_errors": ["Against 15 barriers of small molecules on Ru, Rh, Ir and NiAl, derived from measurements (three are those of functionals that match molecular beams, one of them RPBE), the mean absolute error was 0.41 eV (46% of the mean size) in rev-vdW-DF2, 0.50 (55%) in r²SCAN+rVV10, 0.35 (39%) in optB88-vdW and 0.16 (18%) in RPBE. On average rev-vdW-DF2 put the 7 from the gas 0.56 eV (77%) too low, the 5 splittings on the surface 0.29 eV (31%) too low and the 3 recombinations 0.28 eV (22%) too high. In rev-vdW-DF2, 29 differences between them of over 0.2 eV (0.87 on average) were 58% off, and 86% had the right sign. So rev-vdW-DF2 missed our pass mark (0.2 eV and 25%, with differences under 50% off and 85% right in sign). RPBE met it. Trends between faces are barely tested. No measured case had a halogen, a precursor or a large ligand, or was on Mo or a silicide.", "A random 162 steps were searched again on PET-MAD alone, about three times as hard and from another seed. In rev-vdW-DF2 its top was over 0.1 eV lower (about 14% of a typical barrier) in 24, and that much higher in 11. Only 10 of the lower ones were converged saddles that lead to the products, and those were at most 0.5 eV lower.", "As a test of the program alone, VASP made r²SCAN+rVV10 single points on the same structures for 1099 steps of smaller fragments without spin. Its barriers differed from our DFT code's by a mean 0.004 eV (0.6% of their mean size), and by at most 0.03."], "outcome": "The top is a saddle that was converged on DFT's forces, with a negative curvature along its mode. DFT relaxations from its two sides gave the structures before and after it. Those could stop at 0.05 eV/Å, so either may be a shelf and no true minimum.", "top_above_the_reactants_eV": {"rev-vdW-DF2": 1.58, "r²SCAN+rVV10": 1.68, "optB88-vdW": 1.55, "RPBE": 1.67, "range": "0.13 eV, 8% of their mean size (0.13 eV without RPBE)"}, "top_above_the_free_molecule_eV": {"rev-vdW-DF2": -0.47, "r²SCAN+rVV10": -0.68, "optB88-vdW": -0.5, "RPBE": 0.37, "range": "1.05 eV, 208% of their mean size (0.21 eV without RPBE)", "signs": "differ, but only by RPBE's"}, "reaction_energy_eV": {"rev-vdW-DF2": -0.25, "r²SCAN+rVV10": -0.22, "optB88-vdW": -0.26, "RPBE": -0.2, "range": "0.06 eV, 26% of their mean size (0.04 eV without RPBE)", "signs": "agree"}, "rates": {"about": "By transition-state theory, at kT/h over the highest in free energy of the top and the two sides, with no tunnelling, diffusion or count of equivalent paths. Where two fragments meet, a constant is per site, and is to be multiplied by both coverages. The adsorbate's atoms vibrate harmonically on a rigid slab, with imaginary modes and those under 50 cm⁻¹ raised to that, which understates the entropy of what is loosely bound.", "°C": [200, 300, 400], "forward": {"rev-vdW-DF2_zero_point_change_to_the_top_eV": -0.12, "rev-vdW-DF2_prefactor_over_the_top_at_300_°C_per_s": "4.9e+12", "log10_rate_constant_per_s": {"rev-vdW-DF2": [-3.0, -0.2, 1.8], "r²SCAN+rVV10": [-4.0, -1.1, 1.0], "optB88-vdW": [-2.6, 0.1, 2.1], "RPBE": [-3.9, -0.9, 1.2], "range": [1.4, 1.2, 1.1], "range_without_RPBE": [1.4, 1.2, 1.1]}}, "backward": {"rev-vdW-DF2_zero_point_change_to_the_top_eV": 0.04, "rev-vdW-DF2_prefactor_over_the_top_at_300_°C_per_s": "5.2e+12", "log10_rate_constant_per_s": {"rev-vdW-DF2": [-7.3, -3.8, -1.3], "r²SCAN+rVV10": [-8.1, -4.4, -1.9], "optB88-vdW": [-7.0, -3.5, -1.1], "RPBE": [-7.7, -4.1, -1.6], "range": [1.1, 0.9, 0.8], "range_without_RPBE": [1.1, 0.9, 0.8]}}, "from_the_gas": {"about": "Of an ideal gas that is trapped at every collision, and then either leaves or takes this step, on 15 sites a nm².", "collisions_per_site_and_s_at_10_Pa": [15000.0, 14000.0, 13000.0], "log10_chance_per_collision": {"rev-vdW-DF2": [0.0, 0.0, -0.2], "r²SCAN+rVV10": [0.0, 0.0, 0.0], "optB88-vdW": [0.0, 0.0, -0.1], "RPBE": [-7.1, -6.5, -6.0], "range": [7.1, 6.5, 6.0], "range_without_RPBE": [0.0, 0.0, 0.2]}}}, "in_rev-vdW-DF2": {"apart": {"C2H4*": "C to 2 Ta; C to 1 Ta", "CH2*": "C to 3 Ta; H to 1 Ta"}, "along_the_path": {"before": {"eV_against_the_top_on_the_structures_mesh": -1.08, "parting_C1–C4_Å": 1.5, "bonded": "C to 1 Ta; C to 2 Ta; H to 1 Ta"}, "top": {"eV_against_the_top_on_the_structures_mesh": 0.0, "parting_C1–C4_Å": 2.2, "bonded": "C to 2 Ta (×2); H to 1 Ta"}, "after": {"eV_against_the_top_on_the_structures_mesh": -0.4, "parting_C1–C4_Å": 2.94, "bonded": "C to 2 Ta (×2); H to 1 Ta"}}, "at_the_top": {"bonds_to_the_slab_Å": {"C1–Ta(s)": [2.25, 2.42], "C4–Ta(s)": [2.21, 2.33], "H6–Ta(s)": [2.25]}, "own_bonds_Å": {"C1–H2": 1.1, "C1–H3": 1.11, "C4–H5": 1.1, "C4–H6": 1.13}, "bader_charge_e": -1.16, "bader_charges_e": {"C1": -0.63, "H2": 0.04, "H3": 0.01, "C4": -0.64, "H5": 0.06, "H6": -0.01}, "work_function_eV": {"clean": 4.28, "with_it": 4.19}, "d_band_centre_of_the_bonded_atoms_when_clean_eV": 0.84, "largest_move_of_a_slab_atom_Å": 0.24, "wavenumbers_cm-1": "480i 209 258 301 353 423 519 566 706 776 858 887 1256 1308 2705 2910 3037 3047", "structure_Å": "C1 0.00 0.00 1.10; H2 0.76 0.21 1.86; H3 -0.97 -0.20 1.60; C4 -0.13 2.19 0.99; H5 -0.81 2.33 1.83; H6 0.93 2.25 1.36; Ta(s) -1.27 1.03 -0.68; Ta(s) 0.75 -1.43 -0.46; Ta(s) 0.82 3.52 -0.49"}}, "notes": ["No barrier was sought between the gas and its adsorbed state."], "run_times": ["a search for a fragment's poses with the learned potential PET-MAD (102 atoms): 149 s on 16 vCPUs (AMD EPYC).", "a search for a step's saddles with the learned potential PET-MAD (102 atoms): 623 s on 16 vCPUs (Intel Xeon).", "rev-vdW-DF2 search for a saddle and its ends in our DFT code, with the learned potential PET-MAD choosing the steps (102 atoms): 957 s on 16 vCPUs (AMD EPYC).", "rev-vdW-DF2 relaxation of a slab in our DFT code (96 atoms): 72 s on 16 vCPUs (AMD EPYC).", "rev-vdW-DF2 single point on a slab in our DFT code, with a search for lower electronic states, 3 runs (96 to 102 atoms): 51 to 1,143 s each on 16 vCPUs (Intel Xeon).", "r²SCAN+rVV10 single point on a slab in our DFT code, with a search for lower electronic states, 2 runs (96 to 102 atoms): 514 to 765 s each on 16 vCPUs (Intel Xeon).", "optB88-vdW single point on a slab in our DFT code, with a search for lower electronic states, 2 runs (96 to 102 atoms): 78 to 103 s each on 16 vCPUs (AMD EPYC).", "RPBE single point on a slab in our DFT code, with a search for lower electronic states, 2 runs (96 to 102 atoms): 128 to 153 s each on 16 vCPUs (Intel Xeon).", "searches for saddles and their ends with a learned potential, and not DFT (102 atoms): 9 s on one shared H100.", "rev-vdW-DF2 force constants of an adsorbate by finite differences in our DFT code (102 atoms): 1,796 s on 16 vCPUs (Intel Xeon)."]}